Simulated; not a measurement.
{"formula": "K5AgBi2", "space_group": "R-3m", "property": "orbital make-up of the electronic states", "method": {"name": "r²SCAN+rVV10, with Löwdin's projections of the states", "program": "our DFT code", "known_error": "In our tests on 61 crystals, our DFT code and VASP agreed within 0.05 eV on a centre and 1 point on a share nine times in ten, but another choice of orbitals often changes a share by 10 to 60% of itself, and typically moves a centre by 0.1 eV, or by 0.3 for an early metal's d and 0.7 for a metal's p."}, "notes": ["Our DFT code projects the states on free atoms' orbitals, made orthogonal by Löwdin's method, and our own script averages over energy, so counts and shares are approximate.", "A shell's centre is the mean energy of the middle 80% of its filled states, over all its element's atoms, and its marks are the means around their 10% and 90% points. Its count includes its share of the bonds, so a formally empty shell has one too.", "Energies are from the valence-band top, and states are counted down to −12 eV, or −17 for K 3p, Bi 6s and Bi 6p. A shell may have gaps between its marks, so its centre is a mean and needn't be a level. Weight in a distant band can pull a mark far out, and the centre too.", "The shares of the highest filled and the lowest empty state are means over any states that are degenerate with them. Those within 0.3 eV can differ, since a flatter band nearby can outweigh that state.", "These states are calculated without spin–orbit coupling, which would split Bi 6p, and could mix or swap the make-up of the band edges.", "The remaining notes are on the crystal's structure and ground state.", "The ground state's two gaps alone don't show whether spin–orbit coupling has inverted the bands.", "With spin–orbit coupling a gap in r²SCAN+rVV10 is usually too narrow, unless the bands are inverted, so it needn't be nearer the real one than the gap without."], "caution": "Some of these results are doubtful; see the notes after them.", "structure": {"cell": {"a": 6.005, "c": 29.308}, "sites": [["K", "3a", 0, 0, 0], ["K", "6c", 0, 0, 0.1314], ["K", "6c", 0, 0, 0.2826], ["Ag", "3b", 0, 0, 0.5], ["Bi", "6c", 0, 0, 0.4067]], "relaxed_in": "r²SCAN+rVV10", "starting_structure": "a calculated one from the Alexandria database"}, "values": {"filled_shells": {"K 3p": {"electrons_per_atom": 6.0, "centre_eV": -14.97, "lower_mark_eV": -15.4, "upper_mark_eV": -14.6}, "Ag 4d": {"electrons_per_atom": 9.9, "centre_eV": -4.09, "lower_mark_eV": -4.3, "upper_mark_eV": -4.0}, "Bi 6s": {"electrons_per_atom": 1.8, "centre_eV": -9.56, "lower_mark_eV": -9.7, "upper_mark_eV": -8.7}, "Bi 6p": {"electrons_per_atom": 4.6, "centre_eV": -0.75, "lower_mark_eV": -2.2, "upper_mark_eV": -0.2}}, "shares_within_0.3_eV_of_the_valence_band_top_percent": {"Bi 6p": 88, "Ag 4d": 3, "the rest": 8}, "shares_within_0.3_eV_of_the_conduction_band_bottom_percent": {"Bi 6s": 20, "Bi 6p": 16, "Ag 4d": 4, "the rest": 60}, "shares_of_the_highest_filled_state_percent": {"Bi 6p": 91, "Ag 4d": 3, "the rest": 6}, "shares_of_the_lowest_empty_state_percent": {"Bi 6s": 23, "Bi 6p": 7, "Ag 4d": 4, "the rest": 66}}, "ground_state": {"method": "r²SCAN+rVV10", "program": "our DFT code", "energy_above_hull_meV_per_atom": 1, "magnetic_order": "none"}, "notes_on_the_results": {"notes": ["The highest energy at which K 3p holds most of the states is −14.57 eV, and the next band begins 4.75 eV above that.", "The rest of the states lies in shells that aren't named, such as most elements' outer s, or in no orbital, as between the atoms. At the conduction-band bottom it is so large that the named shells are a poor description. Most metals' empty p shells aren't projected on, so their neighbours' counts and shares take in part of that weight.", "The remaining notes are on the crystal's structure and ground state.", "At its size, the gap in r²SCAN+rVV10 is typically 20 to 40% too narrow, by our tests, and can be under half the real one."]}, "run_times": {"this_property": ["Our DFT code, r²SCAN+rVV10 single point with density of states (8 atoms, 6×6×6 k-mesh, 11×11×11 k-mesh for the density of states): 54 s on 16 vCPUs (Intel Xeon)."]}}